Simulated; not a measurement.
{"formula": "Sr2Ir3PdSn4", "space_group": "P-4m2", "property": "Bader charges", "method": {"name": "r²SCAN, with Bader's analysis of the density", "program": "our DFT code", "known_error": "In our tests on over 100 crystals, our DFT code's and VASP's mean charges of an element differed by 0.01 e in the median, and by about 0.3 e at most, in perchlorates, where our DFT code's match a calculation with all the electrons."}, "notes": ["Sites are numbered by element in the order of the structure's list, and are given only where an element's atoms differ by 0.05 e or more.", "A Bader charge is not an oxidation state: in a salt it's usually smaller, and in an alloy it also counts how the atoms share the space.", "Our own script averages the atoms' charges, and gives any maximum of the density on a bond between two like atoms of a non-metal or metalloid to those atoms.", "Electrons between the atoms, as in an electride, count as an atom's unless the density has a maximum there.", "The values leave out spin–orbit coupling."], "values": {"mean_charges_e": {"Sr": 1.44, "Ir": -1.37, "Pd": -0.64, "Sn": 0.47}, "charges_of_unlike_sites_e": {"Ir1": -1.16, "Ir2": -1.48, "Sn1": 0.52, "Sn2": 0.52, "Sn3": 0.41}, "mean_basin_volumes_Å3": {"Sr": 18.8, "Ir": 27.6, "Pd": 21.9, "Sn": 20.9}}, "structure": {"cell": {"a": 4.619, "c": 10.587}, "sites": [["Sr", "2g", 0, 0.5, 0.2458], ["Ir", "1a", 0, 0, 0], ["Ir", "2g", 0, 0.5, 0.628], ["Pd", "1b", 0.5, 0.5, 0], ["Sn", "1c", 0.5, 0.5, 0.5], ["Sn", "1d", 0, 0, 0.5], ["Sn", "2g", 0, 0.5, 0.875]], "relaxed_in": "r²SCAN", "starting_structure": "a calculated one from the Alexandria database"}, "ground_state": {"method": "r²SCAN", "program": "our DFT code", "energy_above_hull_meV_per_atom": 12, "magnetic_order": "none"}, "run_times": {"this_property": ["Our DFT code, r²SCAN single point with Bader charges (10 atoms, 384 k-points): 47 s on 4 vCPUs (AMD EPYC)."]}}